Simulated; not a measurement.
{"formula": "KCd4P3", "space_group": "R-3m", "property": "spin–orbit splittings at the band edges", "method": {"name": "r²SCAN with spin–orbit coupling", "program": "dft", "known_error": "In our tests on 11 semiconductors with no atom heavier than tellurium, r²SCAN's split-off energies were typically 5% under the measured ones (in Carrier and Wei, arXiv:cond-mat/0403409), while its gaps are usually too narrow, and its spin splittings have had only one test against measurement (Sakano et al., arXiv:1205.3005)."}, "notes": ["The bands, and so the gap, were made self-consistent with spin–orbit coupling, with no atom moved.", "The crystal has an inversion, which with time reversal keeps every level twofold, so no band's spins are split."], "caution": "The crystal's structure or ground state is in some doubt; see the notes after the results.", "structure": {"cell": {"a": 4.366, "c": 35.675}, "sites": [["K", "3a", 0, 0, 0], ["Cd", "6c", 0, 0, 0.1982], ["Cd", "6c", 0, 0, 0.409], ["P", "3b", 0, 0, 0.5], ["P", "6c", 0, 0, 0.2706]], "relaxed_in": "r²SCAN", "starting_structure": "a measured one from the Crystallography Open Database"}, "values": {"r²SCAN_gap_without_the_coupling_eV": 0.34, "r²SCAN_gap_with_the_coupling_eV": 0.32, "valence_top_at": "Γ", "conduction_bottom_at": "Γ", "valence_spin_splitting_meV": 0, "valence_spin_splitting_coefficient_α_eV_Å": 0, "conduction_spin_splitting_meV": 0, "conduction_spin_splitting_coefficient_α_eV_Å": 0}, "ground_state": {"method": "r²SCAN", "program": "dft", "energy_above_hull_meV_per_atom": 0, "magnetic_order": "none"}, "notes_on_the_results": {"notes": ["Without the coupling, neither edge is a threefold level that lies clear of the other bands, so no split-off energy is given.", "The remaining notes are on the crystal's structure and ground state.", "In r²SCAN, a gap as narrow as this crystal's is often half the real one, or less."]}, "run_times": {"this_property": ["r²SCAN+SOC single point with band energies (8 atoms, 100 k-points, with a search for the band edges over many further k-points): 9 s on 16 vCPUs (AMD EPYC)."]}}